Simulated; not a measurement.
{"formula": "RuIn3", "space_group": "P4_2/mnm", "property": "the gap in a hybrid whose share of exact exchange follows the crystal's screening", "method": {"name": "a dielectric-dependent hybrid, starting from the crystal as relaxed in r²SCAN", "program": "dft", "run_in": "DD-r²SCANH with spin–orbit coupling", "in_general": "DD-r²SCANH is r²SCAN with a share 1/ε∞ of exact exchange at every range. Elements beyond Ni bring spin–orbit coupling, except beside some lanthanides. Zero-point motion, narrowing wide gaps by up to 1 eV, is omitted. Allowing for both, over 39 solids (Riemelmoser et al., 2026, Nat. Commun. 17, 8323) its mean error was 0.1 eV for gaps under 4.5 eV and 0.4 above. HSE06 rivals it only below 2 eV. The DFT code gives the permittivity and the levels, and our own scripts find the band edges among them.", "caveats": ["This hybrid has no fitted number, but its authors chose r²SCAN as its base by agreement with measured band gaps, and this crystal may have been among those compared."]}, "notes": ["The DFT code calculated the crystal as relaxed in r²SCAN, with no atom moved, in the dielectric-dependent hybrid DD-r²SCANH, which here is r²SCAN with 4.6% exact exchange at every range."], "structure": {"cell": {"a": 7.023, "c": 7.298}, "sites": [["Ru", "4f", 0.1561, 0.1561, 0], ["In", "4c", 0, 0.5, 0], ["In", "8j", 0.3449, 0.3449, 0.2636]], "relaxed_in": "r²SCAN", "starting_structure": "a calculated one from the Materials Project"}, "values": {"band_gap_by_DD-r²SCANH_in_eV": 0.55, "excess_of_the_least_direct_gap_over_the_band_gap_by_DD-r²SCANH_in_eV": 0.43, "electronic_permittivity_by_r²SCAN": 21.7}, "notes_on_the_results": {"notes": ["That share is the inverse of the electronic permittivity, which by perturbation theory in r²SCAN is 21.7, the mean of the principal values 21.6, 21.7 and 21.7.", "Band gap in DD-r²SCANH, with spin–orbit coupling: 0.55 eV, indirect, from a point near k = (0.44, 0.44, 0.5) to a point near k = (0, 0, 0.4). The least direct gap is 0.98 eV, at a point near k = (0.4, 0.4, 0). Without the coupling the band gap is the same. The change that the coupling makes was found on a coarser k-mesh. Here k is in the reciprocal axes of the conventional cell."]}, "run_times": {"this_calculation": ["r²SCAN DFPT permittivity and Born charges with their ground state (16 atoms, 108 k-points, further k-points of its own for the field's response): 41 s on 16 vCPUs (AMD EPYC).", "r²SCAN-based global hybrid single point, 2 runs (16 atoms): 39 s (3×3×3 k-mesh) and 65 s (54 k-points) on 16 vCPUs.", "r²SCAN-based global hybrid single point with band energies, 2 runs (16 atoms): 3.0 min (3×3×3 k-mesh, bands at 11 k-points) and 4.5 min (54 k-points, bands at 10 k-points) on 16 vCPUs (AMD EPYC).", "r²SCAN+SOC single point with band energies (16 atoms, 36 k-points, with a search for the band edges over many further k-points): 27 s on 16 vCPUs (AMD EPYC).", "r²SCAN-based global hybrid+SOC single point (16 atoms, 3×3×3 k-mesh): 4.0 min on 32 vCPUs (AMD EPYC).", "r²SCAN-based global hybrid+SOC single point with band energies (16 atoms, 3×3×3 k-mesh, bands at 4 k-points): 12 min on 16 vCPUs (AMD EPYC).", "Together these used 8.1 vCPU-hours."]}}